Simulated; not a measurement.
{"formula": "NiCuSn2", "space_group": "P-3m1", "property": "optical response and colour of a metal", "method": {"name": "r²SCAN", "program": "dft", "known_error": "In our tests on 21 metals, its reflectance near 633 nm missed the measured one by 4 percentage points in the median, but by 19 to 28 in copper, TiN and AuAl₂, and in an earlier test by 38 in VN."}, "notes": ["The spectrum is that of independent particles, without local fields or spin–orbit coupling. The free electrons' damping isn't calculated, but taken as 0.1 eV. The transitions between bands are smeared by 0.1 eV, and their lifetimes, which would smooth peaks and dips, are left out.", "A reflectance is a flat surface's at normal incidence, and the colour is that of its mirror reflection in daylight. They and ε are means over polarisations. The film is free-standing and has that mean ε, and the sunlight is AM1.5G. The sphere is far smaller than the wavelength, and a value for a range is a mean over photon energy.", "r²SCAN puts the filled d bands of Cu too high, so any transitions from them begin too low, in a true metal by some tenths of an eV.", "The lowest plasmon is taken as the first energy at which ε₁ rises through zero with an ε₂ under 2, or under 5 if that zero is sharp. The strongest peak of energy loss can lie far higher. Over 8 eV ε₁ often grazes zero, so the plasmon can be many eV wide, and another zero could have counted. Its energy hasn't been tested against measurement.", "The remaining notes are on the crystal's structure and ground state.", "r²SCAN puts grey tin, the reference for Sn, about 0.1 eV per atom too far below white tin, the metal (against the real difference in Mehl et al., arXiv:2010.07168). So a metal's formation energy can be about 0.1 eV too high for each Sn atom, as our fit to measured intermetallics also finds, with a wide scatter. That changes its energy above the hull only where elemental Sn is a competing phase."], "structure": {"cell": {"a": 4.021, "c": 5.06}, "sites": [["Ni", "1a", 0, 0, 0], ["Cu", "1b", 0, 0, 0.5], ["Sn", "2d", "1/3", "2/3", 0.2332]], "relaxed_in": "r²SCAN", "starting_structure": "a guess, made by putting other elements into another crystal's structure, and relaxing or resizing it with learned potentials"}, "values": {"unscreened_plasma_energy_of_free_electrons_eV": 7.07, "least_unscreened_plasma_energy_over_polarisations_eV": 5.89, "polarisation_of_plasmon_and_onset": "across c", "lowest_plasmon_eV": 14.82, "interband_onset_eV": null, "reflectance_percent": {"450 nm": 63, "550 nm": 63, "633 nm": 60, "650 nm": 61}, "permittivity_at_633_nm": {"ε1": -5.2, "ε2": 22}, "interband_ε2": {"0.5 eV": 59, "0.75 eV": 35, "1 eV": 28, "1.25 eV": 20, "1.5 eV": 18, "2 eV": 21, "3 eV": 13, "5 eV": 6.2}, "plasmonic_quality_−ε1/ε2_at_633_nm": 0.24, "colour_CIELAB": {"L*": 83, "a*": -2, "b*": -1, "C*": 2}, "sunlight_absorbed_by_an_opaque_piece_percent": 31, "daylight_through_a_10_nm_film_percent": 19, "width_of_hyperbolic_range_eV": 0.0, "absorption_of_a_small_sphere_in_water_um2_per_um3": {"400 to 700 nm": 14, "700 to 1350 nm": 4.6}, "mean_interband_ε2_from_800_to_2500_nm": 30}, "ground_state": {"method": "r²SCAN", "program": "dft", "energy_above_hull_meV_per_atom": 11, "magnetic_order": "none"}, "notes_on_the_results": {"notes": ["The free electrons' plasma energy is 7.07 eV (7.6 across c and 5.9 along c). The plasmon is given for light polarised across c, where the crystal conducts best. With the transitions between bands, the lowest plasmon lies at 14.82 eV, where that polarisation's ε₁ rises through zero and ε₂, with the free electrons' part, is 0.61.", "For light polarised across c, the ε₂ of the transitions between bands is already over 1 at 0.3 eV, the lowest energy that is looked at, so no onset is given. A clear window, in which it stays under 1 just above the plasmon, is looked for only where the plasmon lies under 5 eV.", "At 633 nm, depending on the polarisation, it reflects 62% across c and 57% along c, a contrast of 5 points.", "The absorption of a small sphere of it in water has no strong, clear peak between 0.5 and 5 eV, but rises to 84 μm² per μm³ by 5 eV. The sphere's plasmon needs ε₁ near −3.5 and a small ε₂.", "From 1.45 eV to 1.89 eV, ε₁ is negative for one polarisation and positive for another, and that is the widest of several such stretches. But to count as hyperbolic it has to be larger in size than ε₂ in both, and no such range is 0.05 eV wide. Within that stretch it comes nearest at 1.68 eV, where ε is −13 + 19i across c and 3.1 + 22i along c."]}, "run_times": {"this_property": ["r²SCAN single point with independent-particle optics (4 atoms, 972 k-points, 27 empty bands): 6.2 min on 4 vCPUs (AMD EPYC)."]}}